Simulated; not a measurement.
{"formula": "BaZnOS", "space_group": "Cmcm", "property": "effective masses", "method": {"name": "r²SCAN without spin–orbit coupling or phonons, as the bare bands' conductivity masses, averaged over each edge's carriers at 300 K", "program": "The DFT code and BoltzTraP2 26.3.1", "known_error": "In our tests against HSE06 with spin–orbit coupling, r²SCAN's mean masses were 8% off for the electrons of 12 semiconductors and 13% off for the holes of nine, which were mostly too light."}, "notes": ["A carrier's mass is the harmonic mean over directions.", "The distance to the next band is the least at one k-point, among the states within 0.1 eV of the edge.", "Coordinates of k are in the reciprocal axes of the conventional cell.", "The remaining notes are on the crystal's structure and ground state.", "The gap in r²SCAN is typically 20 to 30% too narrow, by our tests."], "values": {"electron_mass_mₑ": 0.44, "electron_masses_by_direction_mₑ": {"along a": 0.25, "along b": 0.58, "along c": 0.99}, "electron_density_of_states_mass_mₑ": 0.51, "effective_density_of_conduction_states_at_300_K_per_cm3": 9.2e+18, "conduction_bottom_at": "zone-boundary point k = (0, 1, 0)", "distance_to_the_next_conduction_band_eV": 1.26, "hole_mass_mₑ": 0.87, "hole_masses_by_direction_mₑ": {"along c": 0.43, "along b": 1.5, "along a": 2.2}, "hole_density_of_states_mass_mₑ": 1.1, "effective_density_of_valence_states_at_300_K_per_cm3": 2.8e+19, "valence_top_at": "Γ", "distance_to_the_next_valence_band_eV": 0.27}, "structure": {"cell": {"a": 3.955, "b": 12.904, "c": 6.125}, "sites": [["Ba", "4c", 0, 0.3926, 0.25], ["Zn", "4c", 0, 0.0971, 0.25], ["O", "4a", 0, 0, 0], ["S", "4c", 0, 0.6918, 0.25]], "relaxed_in": "r²SCAN", "starting_structure": "a measured one from the Crystallography Open Database"}, "ground_state": {"method": "r²SCAN", "program": "dft", "energy_above_hull_meV_per_atom": 0, "magnetic_order": "none"}, "run_times": {"this_property": ["r²SCAN single point with band energies, 3 runs (8 atoms, 60 k-points): from 5 s (bands at 83 k-points) to 8 s (bands at 165 k-points) on 4 vCPUs (AMD EPYC), summing to 18 s.", "r²SCAN single point with band energies, 3 runs (8 atoms, 60 k-points): from 7 s (bands at 255 k-points) to 12 s (bands at 320 k-points) on 16 vCPUs, summing to 29 s.", "BoltzTraP2, band interpolation and Boltzmann transport (8 atoms, 4 bands, 551 irreducible k-points): 21 s on 4 vCPUs (Intel Xeon).", "Together these used 10 vCPU-minutes."]}}